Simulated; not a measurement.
{"material": "amorphous Hf₇₄Sc₂₆ oxide", "nominal_atomic_percent": {"Hf": 25.78, "O": 65.16, "Sc": 9.06}, "how_its_cells_were_made": "The learned potential PET-MAD-S 1.6 cooled 6 melts of about 100 atoms (starting temperature 4300 to 4500 K) at 94 to 99 K/ps, with its pressure corrected to DFT's, to 45% of their starting temperature, and then to 300 K in a few ps. VASP, in r²SCAN+rVV10 without spin, then relaxed each glass's atoms and volume at 0 K. Springs kept the hot anions from pairing. So fast a quench leaves more disorder than a real glass has, and the composition may really crystallise or unmix.", "cell": "Number 3 of 6. One cell's values scatter about the glass's.", "atoms_in_the_cell": {"Hf": 26, "O": 67, "Sc": 10}, "structure": {"method": "A learned potential's quench, last relaxed in r²SCAN+rVV10 by our DFT code.", "cubic_cell_side_angstrom": 10.807, "positions_angstrom": {"Hf": [[5.63, 10.49, 7.23], [7.98, 0.83, 1.41], [3.66, 4.54, 10.05], [4.2, 4.88, 4.06], [6.01, 1.81, 4.21], [4.45, 3.04, 7.24], [0.21, 3.23, 6.9], [6.66, 4.85, 1.55], [2.11, 1.0, 6.29], [8.65, 7.34, 3.21], [9.17, 4.03, 3.72], [7.76, 8.11, 0.18], [9.22, 3.41, 10.52], [4.55, 7.58, 9.02], [7.85, 5.63, 8.72], [10.0, 0.75, 8.93], [0.26, 6.03, 10.33], [1.33, 7.2, 2.92], [3.06, 10.33, 2.75], [6.63, 7.26, 6.31], [3.3, 7.74, 5.58], [4.26, 2.42, 1.65], [1.87, 1.3, 10.71], [5.25, 7.82, 3.09], [6.24, 2.16, 9.69], [9.13, 8.64, 7.99]], "O": [[7.42, 9.2, 6.92], [9.58, 7.93, 1.52], [2.99, 3.78, 2.92], [9.84, 0.18, 1.71], [5.96, 0.18, 9.1], [5.67, 3.34, 2.84], [7.34, 5.93, 10.8], [4.49, 9.16, 1.8], [4.28, 4.88, 8.15], [9.24, 9.71, 9.8], [4.21, 2.5, 9.26], [4.1, 6.38, 10.48], [5.93, 1.37, 0.78], [6.31, 2.26, 7.6], [7.06, 4.96, 6.85], [3.97, 9.17, 4.27], [4.92, 8.61, 6.84], [6.01, 8.44, 10.12], [2.97, 5.62, 5.52], [6.58, 0.52, 5.7], [3.21, 6.91, 3.4], [10.28, 4.68, 0.87], [1.45, 9.02, 2.15], [9.86, 10.41, 7.29], [10.66, 3.01, 2.94], [8.98, 7.24, 9.51], [6.29, 6.88, 8.24], [7.24, 9.95, 0.85], [8.1, 3.22, 1.52], [1.77, 5.09, 9.45], [1.3, 7.78, 4.97], [10.38, 6.05, 3.69], [0.98, 1.48, 7.96], [7.43, 3.77, 9.44], [3.59, 0.56, 0.7], [0.05, 2.23, 10.37], [9.8, 10.8, 4.6], [5.15, 6.68, 5.04], [1.93, 9.9, 6.83], [4.97, 3.38, 5.3], [0.08, 8.05, 7.28], [2.6, 3.18, 0.47], [4.09, 0.98, 6.7], [0.65, 2.12, 5.34], [1.57, 1.04, 1.86], [9.47, 8.29, 4.8], [0.79, 7.94, 10.17], [8.61, 6.85, 6.93], [7.76, 2.84, 4.56], [9.57, 4.23, 5.66], [4.29, 1.12, 3.27], [6.99, 8.28, 4.34], [9.76, 4.85, 9.16], [9.35, 2.41, 7.78], [1.46, 5.96, 1.37], [3.61, 9.31, 9.42], [2.84, 7.34, 7.67], [5.21, 5.83, 2.54], [1.75, 10.8, 4.4], [2.44, 3.21, 6.93], [0.91, 10.54, 9.9], [8.33, 1.48, 10.18], [0.53, 5.23, 7.01], [7.86, 5.46, 3.19], [5.26, 3.84, 0.38], [6.99, 7.57, 1.97], [7.26, 0.5, 3.27]], "Sc": [[8.0, 10.09, 4.88], [0.2, 1.05, 3.44], [7.83, 3.22, 6.57], [10.76, 9.42, 0.65], [10.38, 6.52, 5.87], [1.76, 8.92, 8.64], [1.22, 3.97, 1.84], [5.22, 10.15, 0.1], [0.24, 9.5, 5.6], [2.41, 5.36, 7.39]]}}, "density": {"method": "The volume that VASP's r²SCAN+rVV10 gave after the learned potential's quench.", "known_error": "It was 4% from the measured density (root mean square) in 45 oxide glasses and dense films.", "g_per_cm3": 8.11}, "thermal_conductivity": {"method": "Calculated by the harmonic theory of Allen and Feldman, in r²SCAN+rVV10 without spin, by our plane-wave PAW DFT code. That relaxed the cell's atoms again at its volume, to 0.003 eV/Å, and found its force constants by perturbation theory, at 500 eV and Γ. They were interpolated to 4×4×4 wavevectors, with the long-ranged forces of the Born charges. A mode's diffusivity sums its couplings to the others by the heat flux, and we gave that sum's delta function a Gaussian's standard deviation of 1.1 meV, which is four spacings of the lower half of the modes. The modes have Bose–Einstein statistics, and the structure is frozen at every temperature. Anharmonicity, the long free paths of sound waves, any electrons' heat and a film's interfaces are left out.", "known_error": "It usually reads low, and it failed its check on films. For about 55 bulk oxide glasses at room temperature, it gave a median 0.8 of the measured value, and 0.65 to 1.1 for eight in ten. About a quarter of those were measured as diffusivities, which we multiplied by our own heat capacities. For 19 oxide and nitride films the median was 0.8 too, but that range was 0.5 to 1.6, and it predicted the changes between one laboratory's films no better than assuming none. In–Zn and In–Ga–Zn oxides read 0.45 to 0.75, and no oxide of Hf or Zr could be checked. Other temperatures are nearly unchecked, and the cold values can be much lower still, as Si₃N₄'s was at 100 K.", "at_300_k_w_per_m_k": 0.866, "along_x_y_and_z_at_300_k_w_per_m_k": [0.847, 0.915, 0.838], "by_temperature_w_per_m_k": {"100 K": 0.405, "150 K": 0.575, "200 K": 0.705, "250 K": 0.799, "300 K": 0.866, "400 K": 0.951, "500 K": 0.997, "600 K": 1.03}}, "dielectric_response": {"method": "Perturbation theory in r²SCAN+rVV10 by our DFT code, on a shifted 2×2×2 mesh, with the ions' part from the harmonic modes at Γ. One soft mode can dominate that part in a cell.", "known_error": "These weren't themselves checked against measurements. In 356 oxide cells both constants were a median 2% above those of a method in VASP, whose static constant erred by about 25% against measured oxides. That one was 1.6 to 1.8 times too high for five of nine films with much La or Zr, and only 0.4 to 0.6 of the four highest measured constants, those of Nb₂O₅, SrTa₂O₆, LaLuO₃ and a bismuth borate.", "electronic_dielectric_constant": 4.37, "static_dielectric_constant": 22.1, "mean_born_charges_e": {"Hf": 4.95, "O": -2.5, "Sc": 3.89}}, "run_times": ["r²SCAN+rVV10 relaxation, perturbation theory with a field and Allen–Feldman sums in our DFT code (103 atoms): 759 s on 16 vCPUs (AMD EPYC)."]}